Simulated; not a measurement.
{"formula": "Ba5SnTe6", "space_group": "C2/m", "property": "point defect", "of": {"defect": "Te vacancy", "site": ["Te", "4i", 0.2618, 0, 0.7429]}, "method": {"name": "r²SCAN+rVV10 supercell at one k-point, searched from several starting structures in PBEsol, corrected for its size, and set against HSE06's band edges", "program": "VASP 6.6.1, with our DFT code for the band edges and the permittivity, and pydefect 0.10.1 for the correction", "known_error": "Seven anion vacancies' levels were 0.6 eV from measured ones on average; formation energies were 0.5 eV off for Schottky and Frenkel pairs, nearly all in halides, and a like calculation of neutral oxygen vacancies was 0.8 eV off."}, "notes": ["The remaining notes are on the crystal's structure and ground state.", "The gap in r²SCAN+rVV10 is typically 20 to 30% too narrow, by our tests.", "With spin–orbit coupling a gap in r²SCAN+rVV10 is usually too narrow, so it needn't be nearer the real one than the gap without."], "caution": "Some of these results are doubtful; see the notes after them.", "structure": {"cell": {"a": 8.472, "b": 14.67, "c": 8.472, "beta": 109.51}, "sites": [["Ba", "2a", 0, 0, 0], ["Ba", "4g", 0, 0.3315, 0], ["Ba", "4h", 0, 0.1661, 0.5], ["Sn", "2d", 0, 0.5, 0.5], ["Te", "4i", 0.2618, 0, 0.7429], ["Te", "8j", 0.2403, 0.34, 0.7414]], "relaxed_in": "r²SCAN+rVV10", "starting_structure": "a calculated one from the Alexandria database"}, "values": {"host_band_gap_eV": 2.3, "stable_charges": [2, 1, 0], "further_charges_may_be_stable": true, "transition_levels": [{"charges": "+2/+1", "above_valence_band_eV": 1.5, "below_conduction_band_eV": 0.8}, {"charges": "+1/0", "above_valence_band_eV": 1.82, "below_conduction_band_eV": 0.47}], "formation_energy_with_fermi_level_at_valence_band_top_eV": {"+2": 0.07, "+1": 1.57, "0": 3.39}, "formation_energy_with_fermi_level_in_mid_gap_eV": 2.37, "growth_for_these_energies": {"favours_the_defect": "most", "chemical_potentials_from_elements_at_0_K_eV": {"Te": -0.57}, "in_equilibrium_with": ["the phases into which the crystal would decompose, in its place", "elemental Sn", "solid SnTe from the Materials Project"]}, "opposite_growth": {"chemical_potentials_from_elements_at_0_K_eV": {"Te": -0.19}, "in_equilibrium_with": ["the phases into which the crystal would decompose, in its place", "solid BaTe from the Materials Project", "solid SnTe from the Materials Project", "solid Ba₂SnTe₅ from the Materials Project"], "adds_to_formation_energy_eV": 0.37}, "unpaired_electrons": {"+2": 0, "+1": 1, "0": 0}, "capture_of_a_carrier": {"charge_before": 1, "captures": "hole", "zero_phonon_line_eV": 1.5, "relaxation_energy_eV": 0.47, "mean_phonon_energy_meV": 11, "huang_rhys_factor": 41.5, "classical_barrier_to_nonradiative_capture_eV": 0.55, "emission_peak_if_radiative_eV": 1.02, "emission_width_at_300_K_eV": 0.37}}, "ground_state": {"method": "r²SCAN+rVV10", "program": "our DFT code", "energy_above_hull_meV_per_atom": 37, "magnetic_order": "none"}, "notes_on_the_results": {"notes": ["Charges from +2 to 0 were calculated, in a supercell of 48 atoms whose images lie 12.9 Å apart. There, at one mean-value k-point, away from Γ, VASP relaxed eight defect structures with PBEsol, and then, with r²SCAN+rVV10, the best at each charge that the defect held. A relaxation stops, often at its first step in the second functional, once it is predicted to gain under 4 meV more in the first or 8 meV in the second, and that gain is counted. One that runs out of steps may have up to 50 meV left. The size correction (after Kumagai and Oba) uses a static permittivity of 24 to 33 by axis. Of two sites it is on the one that is lowest at a charge of +2, by 0.07 eV in PBEsol. Its other charges were started only there, and on another site its levels may differ.", "Aligned by the mean electrostatic potential, HSE06's valence-band top lies 0.21 eV below r²SCAN+rVV10's, and its conduction-band bottom 0.16 eV above r²SCAN+rVV10's, whose gap is 1.93 eV with the supercell's settings. These values leave out spin–orbit coupling, which narrows the ground state's gap by 0.13 eV. Unless it is said below, a deep level stays put while those edges move, so its depth changes by that edge's shift.", "At a charge of +2, its nearest Sn (at first 3.33 Å away) moves about 0.35 Å outwards, and its 5 nearest Ba (at first 3.46 to 3.59 Å away) move about 0.2 Å outwards. At a charge of +1, with one unpaired electron and 79% of the atoms' spin on one Sn, five Ba and one Te, its nearest Sn (at first 3.33 Å away) moves about 0.2 Å outwards, and its 5 nearest Ba (at first 3.46 to 3.59 Å away) move about 0.05 Å outwards. At a charge of 0, its nearest Sn (at first 3.33 Å away) moves about 0.55 Å inwards, and its 5 nearest Ba (at first 3.46 to 3.59 Å away) move by up to 0.2 Å outwards.", "These energies put the crystal 37 meV per atom above its competing phases of other formulas, so it is taken as level with them, which narrows the chemical potentials' range or fixes them.", "At a charge of +1 the defect can capture a hole from the valence-band top, which frees 1.50 eV. The atoms then move, by 5.6 amu^½ Å in mass-weighted distance, and give 0.47 eV to phonons, so the emission peaks at 1.02 eV. Of that relaxation, 0.16 eV is the correction for the cell's size, mostly for the ions' polarisation beyond it. The motion and its forces are only those within the cell. By the forces that set off that motion, the phonons' mean energy is 11 meV, and so the Huang–Rhys factor is 41. That makes the band 0.17 eV wide at half its height in the cold, and 0.37 eV at 300 K. The two states' parabolas cross 0.55 eV up, which is the classical barrier to capture without light. Any error in HSE06's gap passes into these energies. Stiff modes rule the phonons' mean energy, so the Huang–Rhys factor is a lower bound. The hole is taken from its band's edge, though by this method it first traps itself in this crystal, by perhaps 0.27 eV, which would lower the zero-phonon line by as much. In our tests in GaN, this method's emission peaks were 0.15 to 0.9 eV too low.", "No run was made at a negative charge, since the search stops where PBEsol shows no level of the defect's own for more electrons, so such a state isn't ruled out.", "With the Fermi level at the conduction-band bottom, Sn on Te's site and a distant vacancy of Sn together cost 3.1 eV less, so there this vacancy may turn into such a pair."]}, "run_times": {"this_property": ["Our DFT code, r²SCAN single point, 2 runs (12 atoms): 12 s (3×3×3 k-mesh) and 26 s (84 k-points) on 4 vCPUs (AMD EPYC).", "Our DFT code, r²SCAN single point with band energies, 2 runs (12 atoms, 3×3×3 k-mesh): 12 s (bands at 37 k-points) and 16 s (bands at 52 k-points) on 16 vCPUs (AMD EPYC).", "Our DFT code, r²SCAN single point with band energies (12 atoms, 3×3×3 k-mesh, bands at 10 k-points): 16 s on 4 vCPUs (AMD EPYC).", "Our DFT code, HSE06 single point with band energies, 2 runs (12 atoms, 3×3×3 k-mesh): 2.9 min (bands at 1 k-point) and 3.9 min (bands at 4 k-points) on 16 vCPUs (AMD EPYC).", "Our DFT code, r²SCAN single point with band energies (12 atoms, 36 k-points, bands at 4 k-points): 23 s on 4 vCPUs (AMD EPYC).", "Our DFT code, r²SCAN DFPT Γ-point phonons, permittivity and Born charges with their ground state (12 atoms, 32 k-points, further k-points of its own for the field's response): 67 s on 16 vCPUs (AMD EPYC).", "Our DFT code, r²SCAN DFPT Γ-point phonons with their ground state (12 atoms, 5×5×5 k-mesh): 1.8 min on 16 vCPUs (AMD EPYC).", "pydefect, finite-size charge corrections, 9 runs: 2 to 3 s each on 4 vCPUs, summing to 19 s.", "Its runs, timed or not, include those on the perfect crystal, and any on an element, but not those behind its hull of competing phases."]}}